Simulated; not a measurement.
{"formula": "MnPdSi", "space_group": "Pnma", "property": "magnetocrystalline anisotropy and orbital moments", "method": {"name": "r²SCAN with spin–orbit coupling, in the projected form, by second variation, summed by tetrahedra, without the spins' canting", "program": "dft", "known_error": "On 20 ferromagnetic metals in our tests, given their measured structures and orders, it had the measured easy direction for 16 and the anisotropy constant within a factor of two for 10, but another order can reverse its sign. r²SCAN has no unique form for spins that can tilt. On 60 random magnets with small cells, in the DFT code but with smearing, older PAW data and coarser k-meshes, the spin–orbit part in its multicollinear form, which we trust less, differed from the projected form's by a median of 21%, and had the other sign for 6."}, "notes": ["The anisotropy field is 2K/M, the magnetic hardness is √(K/μ₀M²), and the bound on the energy product is for a coercivity as large as that field.", "The anisotropy is for 0 K, and includes the dipolar energy. We haven't tested the orbital moments against measurements.", "The remaining notes are on the crystal's structure and ground state.", "r²SCAN can give a metal moments that are too large, or that the real one lacks, and can choose the wrong order.", "r²SCAN's large moments on Mn made several metals' volumes over 5% too large in our tests."], "values": {"anisotropy_constant_MJ_per_m3": 0.25, "anisotropy_energy_meV_per_magnetic_atom": 0.067, "easy_axis": "b", "hard_axis": "c", "direction_is_clear_of_the_k_point_error": true, "anisotropy_field_T": 0.71, "magnetic_hardness_parameter": 0.63, "bound_on_the_energy_product_kJ_per_m3": 160, "spin_magnetisation_T": 0.9, "orbital_moments_μB": {"spins along b": {"Mn": 0.011}, "spins along a": {"Mn": 0.013}}}, "structure": {"cell": {"a": 6.228, "b": 3.709, "c": 7.344}, "sites": [["Mn", "4c", 0.0311, 0.25, 0.169], ["Pd", "4c", 0.1493, 0.25, 0.5651], ["Si", "4c", 0.2542, 0.25, 0.8727]], "relaxed_in": "r²SCAN", "starting_structure": "a calculated one from the Alexandria database"}, "ground_state": {"method": "r²SCAN", "program": "dft", "energy_above_hull_meV_per_atom": 10, "magnetic_order": "ferromagnetic"}, "notes_on_the_results": {"notes": ["Spin–orbit coupling is added to the collinear state by second variation. In r²SCAN the spin moments within atomic spheres are Mn 3.54, Si −0.15 μB.", "The easiest direction is b. Spins along a cost 0.067 meV per magnetic atom more, and along c, the hardest, 0.113. The barrier between the first two is K = 0.255 MJ/m³, to within about 0.017 from the k-points and how they are summed.", "In meV per magnetic atom, the energy along a less that along b is made of +0.055 from spin–orbit coupling in second variation with smearing, +0.008 from removing the smearing and +0.004 from the dipolar fields between the atoms (without a sample's shape). Half the change in each element's spin–orbit energy is Mn −0.011, Pd +0.067, Si −0.002. That splits what two elements cause together equally between them, and would add up to the first part if second order were exact.", "Orbital moments are means over a site's atoms, projected on orthogonalised (Löwdin) atomic orbitals, in second variation, and positive where parallel to the atom's spin.", "The dipolar part is summed over the spin density of the run without spin–orbit coupling. It leaves out each atom's field on itself, taking an atom to be all the points that lie nearest to it. With touching spheres as the atoms, it would be +0.003 meV per magnetic atom, in place of +0.004.", "In its projected form, r²SCAN sees the spin density only along the direction that is being tested, so a tilt of the spins away from that direction has no exchange field. Symmetry lets the spins cant when they lie along some of these directions. The projected form leaves out the energy of that canting, which can exceed the whole anisotropy, and reverse its sign.", "The finest k-mesh has 2,000 points. The directions' energies are summed on it by tetrahedra, which have no smearing but converge more slowly with the k-mesh. The density, the spin and orbital moments and the elements' shares have a Gaussian smearing of 0.1 eV. The PAW data and the cutoff, of 528 eV, are the defaults of the DFT code."]}, "run_times": {"this_property": ["r²SCAN single point (12 atoms, 250 k-points, spin-polarised): 31 s on 4 vCPUs (Intel Xeon).", "NumPy and SciPy, dipolar sum over the spin density: 8 s on 4 vCPUs (Intel Xeon).", "r²SCAN single point with force-theorem magnetic anisotropy, continued from the converged state (12 atoms, 250 k-points, 2,000-point k-mesh for the non-self-consistent bands, spin-polarised): 5.9 min on 4 vCPUs (Intel Xeon).", "Together these used 26 vCPU-minutes."]}}